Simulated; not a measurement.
{"formula": "RbSr(CO3)F", "space_group": "P-6m2", "property": "electric field gradients and quadrupole couplings", "method": {"name": "r²SCAN", "program": "dft", "known_error": "In our tests on 74 crystals, 83 quadrupole couplings of various elements lay typically 10% from the measured ones, and within 25% four times in five, though small ones can be far off."}, "notes": ["The gradients are for atoms at rest. Vzz is the tensor's principal value of largest size. A coupling is the size of eQVzz/h, for the isotope's tabulated quadrupole moment Q (Stone, IAEA, INDC(NDS)-0833, 2021).", "The remaining notes are on the crystal's structure and ground state.", "The gap in r²SCAN is typically 20 to 30% too narrow, by our tests."], "caution": "Some of these results are doubtful; see the notes after them.", "structure": {"cell": {"a": 5.291, "c": 4.794}, "sites": [["Rb", "1a", 0, 0, 0], ["Sr", "1d", "1/3", "2/3", 0.5], ["C", "1f", "2/3", "1/3", 0.5], ["O", "3k", 0.8073, 0.1927, 0.5], ["F", "1c", "1/3", "2/3", 0]], "relaxed_in": "r²SCAN", "starting_structure": "a measured one from the Crystallography Open Database"}, "values": {"sites": {"Rb": {"Vzz_1e21_V_per_m2": -4.87, "asymmetry": 0.0, "Vzz_axis": "along c", "isotope": "87Rb", "quadrupole_coupling_size_MHz": 15.7, "highest_NQR_line_MHz": 7.85}, "Sr": {"Vzz_1e21_V_per_m2": -1.67, "asymmetry": 0.0, "isotope": "87Sr", "quadrupole_coupling_size_MHz": 12.3, "highest_NQR_line_MHz": 2.06}, "C": {"Vzz_1e21_V_per_m2": 3.18, "asymmetry": 0.0}, "O": {"Vzz_1e21_V_per_m2": 11.2, "asymmetry": 0.93, "isotope": "17O", "quadrupole_coupling_size_MHz": 6.94, "highest_NQR_line_MHz": 1.86}, "F": {"Vzz_1e21_V_per_m2": -0.174, "asymmetry": 0.0}}}, "ground_state": {"method": "r²SCAN", "program": "dft", "energy_above_hull_meV_per_atom": 0, "magnetic_order": "none"}, "notes_on_the_results": {"notes": ["Where the asymmetry is near 1, Vzz's sign and axis say little."]}, "run_times": {"this_property": ["r²SCAN single point with electric field gradients (7 atoms, 392 k-points): 8 s on 4 vCPUs (AMD EPYC)."]}}